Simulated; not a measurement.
{"formula": "TiFe2", "space_group": "P6_3/mmc", "property": "relaxed structure and formation energy", "method": {"name": "r²SCAN", "program": "dft", "known_error": "On magnetic metals in our tests, it missed measured formation enthalpies by 0.08 eV per atom and volumes by 2% on average."}, "notes": ["A learned potential took the relaxation's first steps, and DFT finished it. No distortion of lower symmetry was looked for, except any that an order of spins or orbitals brings, so the crystal may be unstable against one.", "The hull is built from a list of measured and predicted phases of these elements, in the same method. Most of those were relaxed by a learned potential and then loosely by DFT, which in a few left the potential's cell as it was.", "In our tests the cohesive energies of 22 transition metals missed by 0.4 eV per atom on average, and a compound carries its elements' errors in proportion.", "The states at the Fermi level are averaged over about 0.1 eV.", "A label such as Fe1 counts that element's sites, in the structure's order.", "The formation energy is relative to ω-Ti (lower in r²SCAN than its usual form) and ferromagnetic bcc Fe.", "A real form can lie above another if it is made at high pressure or temperature. DFT can also misrank two forms, as r²SCAN puts rutile above anatase, and hcp Co above bcc.", "The relaxed crystal is itself among the listed phases, one from the Materials Project.", "r²SCAN puts the magnetic metals Cr, Fe and Co too low in energy beside many of their compounds, so one that has been made can seem unstable, most of all where that element is among its competing phases. In our tests, the formation energies of CoSb, Co₂P, Zr₂Co, HfCo₂, FeGe, FeSi and Cr₃Si lay about 0.1 to 0.2 eV per atom above measured ones, but those of Pt's alloys with Cr or Fe (CrPt₃, FePt, FePt₃ and Fe₃Pt) lay about as far below.", "r²SCAN can give a metal moments that are too large, or that the real one lacks, and can choose the wrong order."], "structure": {"cell": {"a": 4.844, "c": 7.852}, "sites": [["Ti", "4f", "1/3", "2/3", 0.0604], ["Fe", "2a", 0, 0, 0], ["Fe", "6h", 0.8312, 0.6624, 0.25]], "relaxed_in": "r²SCAN", "before_relaxation": {"source": "a measured one from the Crystallography Open Database", "space_group": "P6_3/mmc", "cell": {"a": 4.796, "c": 7.833}, "sites": [["Ti", "4f", "1/3", "2/3", 0.0647], ["Fe", "2a", 0, 0, 0], ["Fe", "6h", 0.8295, 0.659, 0.25]]}}, "values": {"formation_energy_eV_per_atom": -0.211, "energy_above_hull_meV_per_atom": 7, "cohesive_energy_eV_per_atom": 4.88, "band_gap_eV": 0.0, "states_at_fermi_level_per_eV_per_atom": 0.51, "unenhanced_sommerfeld_coefficient_mJ_per_K2_per_mol_of_atoms": 1.2, "density_g_per_cm3": 6.64, "volume_Å3_per_atom": 13.3, "magnetic_order": "ferrimagnetic", "kind_of_order_is_decided_in_this_method": true, "net_moment_μB_per_formula_unit": 3.42, "dimensions_of_bonding": 3, "is_polar": false, "nearest_neighbours_Å": {"Fe–Fe": 2.39, "Ti–Fe": 2.8}, "neighbours": {"Ti": "12 Fe (3 at 2.80 and 9 at 2.84 Å) and 4 Ti (3 at 2.95 and 1 at 2.98 Å)", "Fe1": "6 Fe at 2.42 Å and 6 Ti at 2.84 Å [icosahedron]", "Fe2": "6 Fe (2 at 2.39, 2 at 2.42 and 2 at 2.45 Å) and 6 Ti (2 at 2.80 and 4 at 2.84 Å) [icosahedron]"}, "lowest_mixture_of_other_formulas": [{"formula": "TiFe3", "space_group": "Fm-3m", "share_of_atoms": 0.667, "formation_energy_eV_per_atom": -0.116, "structure_is_from": "OQMD"}, {"formula": "TiFe", "space_group": "Pm-3m", "share_of_atoms": 0.333, "formation_energy_eV_per_atom": -0.228, "structure_is_from": "the Materials Project"}], "energy_above_that_mixture_meV_per_atom": -57}, "measured": ["Measured at an unlisted temperature: a = 4.796 Å and c = 7.833 Å (Brown et al., Journal of Physics: Condensed Matter 4, 10015, 1992; COD 1539904). The relaxed volume is 2.3% larger. In the measured cell, the relaxed fractional coordinates put every atom within 0.04 Å of its measured place.", "The measured enthalpy of formation is −0.282 eV per atom, at 298 K, by solution calorimetry, taken here to be of the form with space group P6_3/mmc (Gąsior and Dębski, Archives of Metallurgy and Materials, 2012).", "The measured magnetic order is antiferromagnetic, collinear (quoted by Köble, thesis, 2001).", "The measured ordered moment of its Fe atoms is 1.4 μB, the largest, on the 6h site, at 4 K (quoted by Köble, thesis, 2001).", "The measured Néel temperature is 278 K (quoted by Nomoto et al., arXiv:2404.02437, 2024).", "The measured direction of the moments is along c (quoted by Köble, thesis, 2001).", "The measured melting point is 1700 K (quoted by O’Kelly et al., Journal of Phase Equilibria and Diffusion, 2023).", "A measured enthalpy of formation is usually for about 298 K, and from the elements in their standard states. It includes zero-point motion and the heat that the compound and its elements take up from 0 K, which a calculated formation energy leaves out.", "A real order can be non-collinear, or repeat over a longer distance than any of the few arrangements that are calculated.", "An ordered moment that is measured by neutrons includes the orbital part, and in an antiferromagnet is lowered by zero-point fluctuations of the spins, while a calculated one is the spin within a sphere.", "Measured: formation enthalpy -81.6 kJ/mol (298 K, solution calorimetry in liquid Al).", "Measured: formation enthalpy -81.6 kJ/mol (at 298 K, by solution calorimetry).", "Measured: formation enthalpy -87.4 kJ/mol.", "Measured: volume 13.00 Å³/atom (diffraction).", "Measured: volume 12.89 Å³/atom (diffraction)."], "notes_on_the_results": {"notes": ["The crystal lies 7 meV per atom above another structure of this formula, one built by analogy in space group Fd-3m. That structure has a formation energy of −0.218 eV per atom and 13.3 Å³ per atom, and is listed with 6 atoms in its primitive cell. On its own mesh of k-points, that structure's gap is zero in r²SCAN (a full calculation may find another magnetic order)."]}, "run_times": {"relaxation_and_ground_state": ["r²SCAN single point, 22 runs (12 atoms): from 8 s (320 k-points, light settings) to 86 s (320 k-points, spin-polarised, light settings) on 4 vCPUs, summing to 19 min.", "r²SCAN single point, 30 runs (spin-polarised): from 14 s (12 atoms, 700 k-points) to 5.1 min (12 atoms, 320 k-points, light settings) on 16 vCPUs, summing to 65 min.", "r²SCAN relaxation (12 atoms, 320 k-points, spin-polarised, 9 steps): 48 s on 16 vCPUs (AMD EPYC).", "r²SCAN relaxation (24 atoms, 128 k-points, spin-polarised, 7 steps): 22 min on 32 vCPUs (AMD EPYC).", "r²SCAN relaxation, with its SCF unconverged (24 atoms, 128 k-points, spin-polarised): 5.0 min on 16 vCPUs (AMD EPYC).", "r²SCAN single point with band energies (12 atoms, 700 k-points, bands at 138 k-points, spin-polarised): 25 s on 16 vCPUs (AMD EPYC).", "Together these used 32 vCPU-hours."]}}